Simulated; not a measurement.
{"material": "amorphous Mg₀.₈Ga₀.₂O₁.₁ on Si", "family": "amorphous insulators on silicon, germanium and other cubic channels", "design": {"channel": "Si", "host": "Mg", "guest": "Ga", "share": 0.2, "nitrogen": 0}, "what": "one periodic stack of amorphous Mg₀.₈Ga₀.₂O₁.₁ and Si(001), with two interfaces", "formula": "Ga14Mg56O93Si88", "method": "A stack is periodic, with two abrupt interfaces on Si(001), and has no native oxide, interlayer, hydrogen or fixed charge. The insulator has just enough extra anions to take the electrons of the faces' cut bonds. The insulator was melted and quenched between the faces by the learned potential PET-MAD, with every mass set to 25 u, under restraints that keep the channel whole, its back bonds free of anions, the anions apart and the film unpolarised. Then r²SCAN relaxed it for up to about eight steps at one k-point, with the channel's inner planes held, and lined up the two sides by the potentials at their atoms. The insulator's edges are medians over 6 cells of the glass alone, which PET-MAD quenched and r²SCAN relaxed. They are from PBE0 with 1/ε∞ of exact exchange, in one snapshot of PET-MAD's zero-point and 300 K vibrations. The channel's edges are HSE06's at r²SCAN's lattice, with the valence edge raised as spin–orbit coupling raises r²SCAN's. The code is our DFT code, but for the channel's lattice and spin–orbit shift and the glass's ε∞, which are VASP's.", "check_against_measurements": {"summary": "This method failed its check, against internal photoemission from one group on 12 channels and photoemission from seven groups on silicon. Between channels, a change in the insulator's conduction edge over the channel's valence edge was 0.68 eV off (root mean square), where 0.5 was allowed and predicting no change gives 0.70. A change of insulator was 0.69 eV off for electrons, against 0.64, and 0.87 for holes, against 0.92. Without silica, both were about twice as far off as predicting no change. Against internal photoemission, the conduction edges of insulators other than silica lay 0.5 eV too low on silicon, on average, and 0.5 eV too high on germanium. Barriers for holes were 0.7 eV too high on average, and Al₂O₃'s and HfO₂'s on silicon 0.9 to 2.3 eV too high. Nine of the alloy channels weren't compared, SiGe among them. The channel's gap, which the barrier for electrons subtracts, is unchecked, as are the density, the permittivity and the bonds.", "properties": {}}, "caveats": ["The potential feels no long-range field, and it sets where the ions near the interface end up, and so the interface's dipole. Melting eight pairs again in r²SCAN moved their mean barriers by up to 0.7 eV, and the standard errors leave that out.", "A stack has a gap if r²SCAN gives it over 0.3 eV at its one k-point. The others are averaged in, and the mean is unsound if they are the majority.", "By our own rule, a cell is partly crystallised if its cations' strongest Bragg peak is over half a perfect crystal's. Glassy ones have 0.15 to 0.4 of it, and some lie between.", "The hybrid's gaps of these glasses can miss those of real films by about 2 eV either way. Silica's is 9.9 eV against a measured 8.9 (Afanas'ev and Stesmans, 2000)."], "against_photoemission": "This very pair wasn't compared. In the check's MgO on Si, the insulator's conduction edge over the channel's valence edge is 0.80 eV below one group's measured value, and the barrier for holes is 0.31 eV above what follows from that group's gap of the insulator. This design may miss by another amount.", "this_stack": {"electron_barrier_ev": 1.097, "hole_barrier_ev": 3.123, "r2scan_gap_at_one_k_point_ev": 1.134}, "mean_of_all_stacks": {"electron_barrier_ev": 0.791, "hole_barrier_ev": 3.429, "percent_with_a_gap": 90.0}, "partly_crystallised": false, "strongest_bragg_peak_of_the_cations": 0.217, "mean_atom_of_the_channel_faces": {"bonds_to_insulator_anions": 2.0, "bonds_to_insulator_cations": 0.062, "bonds_along_the_face": 0.0, "share_with_under_four_bonds": 0.0}, "largest_force_left_ev_angstrom": 0.11, "quench_ps": 13.8, "structure_from_learned_potential": {"lattice_angstrom": [[10.88, 0.0, 0.0], [0.0, 10.88, 0.0], [0.0, 0.0, 32.095]], "sites_fractional": [["Si", 0.9802, 0.9964, 0.4236], ["Si", 0.262, 0.281, 0.4244], ["Si", 0.0158, 0.5173, 0.4213], ["Si", 0.2167, 0.7307, 0.4296], ["Si", 0.5182, 0.009, 0.428], ["Si", 0.7284, 0.2173, 0.431], ["Si", 0.4878, 0.4772, 0.4203], ["Si", 0.7829, 0.7757, 0.4248], ["Si", 0.1251, 0.3791, 0.3791], ["Si", 0.373, 0.1238, 0.3867], ["Si", 0.1223, 0.8769, 0.3842], ["Si", 0.3712, 0.6294, 0.3856], ["Si", 0.6292, 0.363, 0.3829], ["Si", 0.8659, 0.1255, 0.3813], ["Si", 0.6283, 0.8752, 0.3838], ["Si", 0.8776, 0.6299, 0.3805], ["Si", 0.9975, 0.2489, 0.3395], ["Si", 0.2504, 0.0004, 0.3416], ["Si", 0.0027, 0.7537, 0.3386], ["Si", 0.2534, 0.5053, 0.3389], ["Si", 0.4982, 0.2448, 0.3403], ["Si", 0.7472, 0.9985, 0.3386], ["Si", 0.4998, 0.7497, 0.3415], ["Si", 0.7495, 0.4981, 0.3406], ["Si", 0.125, 0.125, 0.2966], ["Si", 0.375, 0.375, 0.2966], ["Si", 0.125, 0.625, 0.2966], ["Si", 0.375, 0.875, 0.2966], ["Si", 0.625, 0.125, 0.2966], ["Si", 0.875, 0.375, 0.2966], ["Si", 0.625, 0.625, 0.2966], ["Si", 0.875, 0.875, 0.2966], ["Si", 0.0, 0.0, 0.2542], ["Si", 0.25, 0.25, 0.2542], ["Si", 0.0, 0.5, 0.2542], ["Si", 0.25, 0.75, 0.2542], ["Si", 0.5, 0.0, 0.2542], ["Si", 0.75, 0.25, 0.2542], ["Si", 0.5, 0.5, 0.2542], ["Si", 0.75, 0.75, 0.2542], ["Si", 0.125, 0.375, 0.2119], ["Si", 0.375, 0.125, 0.2119], ["Si", 0.125, 0.875, 0.2119], ["Si", 0.375, 0.625, 0.2119], ["Si", 0.625, 0.375, 0.2119], ["Si", 0.875, 0.125, 0.2119], ["Si", 0.625, 0.875, 0.2119], ["Si", 0.875, 0.625, 0.2119], ["Si", 0.0, 0.25, 0.1695], ["Si", 0.25, 0.0, 0.1695], ["Si", 0.0, 0.75, 0.1695], ["Si", 0.25, 0.5, 0.1695], ["Si", 0.5, 0.25, 0.1695], ["Si", 0.75, 0.0, 0.1695], ["Si", 0.5, 0.75, 0.1695], ["Si", 0.75, 0.5, 0.1695], ["Si", 0.125, 0.125, 0.1271], ["Si", 0.375, 0.375, 0.1271], ["Si", 0.125, 0.625, 0.1271], ["Si", 0.375, 0.875, 0.1271], ["Si", 0.625, 0.125, 0.1271], ["Si", 0.875, 0.375, 0.1271], ["Si", 0.625, 0.625, 0.1271], ["Si", 0.875, 0.875, 0.1271], ["Si", 0.002, 0.9981, 0.0828], ["Si", 0.2454, 0.253, 0.0846], ["Si", 0.9966, 0.5028, 0.0842], ["Si", 0.2523, 0.7486, 0.0807], ["Si", 0.5021, 0.9992, 0.087], ["Si", 0.7495, 0.252, 0.0872], ["Si", 0.4921, 0.5076, 0.083], ["Si", 0.7491, 0.7534, 0.0835], ["Si", 0.1172, 0.374, 0.041], ["Si", 0.3751, 0.1229, 0.0471], ["Si", 0.1276, 0.8774, 0.0373], ["Si", 0.3767, 0.6258, 0.0323], ["Si", 0.6251, 0.3797, 0.0469], ["Si", 0.872, 0.1294, 0.0444], ["Si", 0.6278, 0.8854, 0.042], ["Si", 0.8737, 0.6307, 0.0406], ["Si", 0.9613, 0.2748, 0.0008], ["Si", 0.2778, 0.9941, 0.9994], ["Si", 0.0205, 0.7275, 0.9968], ["Si", 0.217, 0.5051, 0.9939], ["Si", 0.5175, 0.2328, 0.0092], ["Si", 0.7308, 0.0358, 0.9999], ["Si", 0.4913, 0.7944, 0.9953], ["Si", 0.755, 0.4891, 0.002], ["O", 0.7509, 0.0401, 0.5344], ["Mg", 0.1123, 0.212, 0.5925], ["O", 0.1555, 0.3229, 0.7309], ["O", 0.7725, 0.2731, 0.5839], ["Mg", 0.8091, 0.2773, 0.816], ["Mg", 0.0716, 0.3708, 0.7813], ["O", 0.1181, 0.2116, 0.8056], ["O", 0.2028, 0.6671, 0.8897], ["O", 0.8599, 0.1719, 0.863], ["O", 0.2454, 0.0828, 0.959], ["Mg", 0.1903, 0.9205, 0.5993], ["O", 0.5962, 0.0671, 0.8643], ["O", 0.9501, 0.4489, 0.4606], ["Mg", 0.8993, 0.3992, 0.5761], ["Mg", 0.7621, 0.0147, 0.8358], ["O", 0.2416, 0.0019, 0.7347], ["O", 0.4846, 0.1416, 0.6121], ["O", 0.4795, 0.9438, 0.471], ["O", 0.5637, 0.7538, 0.7278], ["Mg", 0.8603, 0.212, 0.6387], ["O", 0.0495, 0.9738, 0.8873], ["Ga", 0.1356, 0.5326, 0.6122], ["O", 0.1783, 0.2203, 0.8916], ["O", 0.6904, 0.5255, 0.9576], ["Mg", 0.3229, 0.36, 0.7245], ["Ga", 0.8106, 0.1949, 0.532], ["O", 0.1174, 0.616, 0.9824], ["O", 0.4387, 0.4416, 0.5365], ["O", 0.5443, 0.4049, 0.625], ["Mg", 0.3904, 0.0981, 0.7389], ["Mg", 0.5392, 0.7473, 0.823], ["Mg", 0.4385, 0.6459, 0.7495], ["O", 0.2612, 0.7996, 0.561], ["Mg", 0.5583, 0.406, 0.9378], ["Mg", 0.6139, 0.7892, 0.5637], ["O", 0.773, 0.8783, 0.881], ["Mg", 0.2972, 0.5227, 0.9003], ["O", 0.6856, 0.8517, 0.8086], ["O", 0.6319, 0.339, 0.825], ["Mg", 0.0408, 0.0408, 0.6668], ["O", 0.1081, 0.876, 0.6587], ["Mg", 0.2781, 0.2637, 0.8366], ["O", 0.3752, 0.8878, 0.9837], ["Mg", 0.0796, 0.3472, 0.6759], ["Mg", 0.6229, 0.2424, 0.621], ["Mg", 0.3655, 0.1318, 0.5629], ["Mg", 0.008, 0.2751, 0.4741], ["O", 0.5096, 0.5799, 0.8004], ["Ga", 0.9253, 0.5616, 0.7628], ["O", 0.9663, 0.1095, 0.7177], ["O", 0.146, 0.5474, 0.6717], ["Mg", 0.8064, 0.2702, 0.7224], ["Mg", 0.6044, 0.9115, 0.9027], ["O", 0.9798, 0.2333, 0.5345], ["Ga", 0.5516, 0.5542, 0.5149], ["O", 0.9655, 0.4803, 0.9032], ["O", 0.8846, 0.8858, 0.4427], ["O", 0.1516, 0.1851, 0.6547], ["O", 0.4583, 0.1785, 0.5164], ["O", 0.6387, 0.3605, 0.7376], ["O", 0.9598, 0.7247, 0.8544], ["O", 0.5677, 0.5177, 0.4597], ["O", 0.0047, 0.905, 0.5347], ["Ga", 0.5904, 0.2362, 0.8707], ["O", 0.5581, 0.6728, 0.6046], ["O", 0.2812, 0.7297, 0.7302], ["O", 0.196, 0.0727, 0.5633], ["Mg", 0.2734, 0.8611, 0.7715], ["O", 0.8843, 0.3873, 0.7733], ["Mg", 0.8694, 0.0113, 0.7549], ["Mg", 0.1199, 0.7604, 0.5257], ["Mg", 0.6575, 0.5302, 0.5987], ["O", 0.6752, 0.5858, 0.6807], ["O", 0.2991, 0.5413, 0.6022], ["Mg", 0.8733, 0.9655, 0.5757], ["Mg", 0.7466, 0.7131, 0.7244], ["O", 0.8584, 0.3828, 0.9919], ["O", 0.2029, 0.2713, 0.4711], ["O", 0.2286, 0.4266, 0.9485], ["Ga", 0.8979, 0.6714, 0.5778], ["O", 0.9824, 0.227, 0.9531], ["Mg", 0.8996, 0.9067, 0.9213], ["Mg", 0.5729, 0.0468, 0.5142], ["O", 0.7606, 0.8993, 0.7256], ["O", 0.3003, 0.2773, 0.5972], ["O", 0.7147, 0.1803, 0.6699], ["Mg", 0.3831, 0.6964, 0.5897], ["Mg", 0.558, 0.7304, 0.6626], ["Ga", 0.6, 0.8955, 0.7579], ["O", 0.1168, 0.6184, 0.438], ["Mg", 0.4393, 0.0305, 0.8318], ["Mg", 0.3228, 0.2561, 0.9318], ["O", 0.8355, 0.5406, 0.608], ["O", 0.3662, 0.7433, 0.6528], ["O", 0.6249, 0.1117, 0.4441], ["Mg", 0.4652, 0.4554, 0.8438], ["O", 0.7974, 0.2521, 0.4751], ["Mg", 0.1712, 0.61, 0.8295], ["Mg", 0.3826, 0.8379, 0.5123], ["O", 0.4944, 0.7056, 0.5261], ["Mg", 0.309, 0.8089, 0.8725], ["O", 0.3134, 0.9893, 0.8736], ["O", 0.0438, 0.6769, 0.608], ["Ga", 0.2951, 0.6215, 0.6836], ["Mg", 0.7892, 0.4831, 0.9036], ["Mg", 0.2727, 0.8802, 0.6849], ["Mg", 0.5778, 0.6608, 0.9108], ["Ga", 0.4872, 0.9731, 0.6165], ["Mg", 0.3785, 0.319, 0.4977], ["Ga", 0.7903, 0.7381, 0.8415], ["O", 0.97, 0.77, 0.9514], ["Mg", 0.8261, 0.5568, 0.4915], ["O", 0.7105, 0.6169, 0.8712], ["O", 0.9163, 0.6371, 0.7089], ["O", 0.5768, 0.7877, 0.9542], ["Mg", 0.8232, 0.1877, 0.9224], ["Mg", 0.0784, 0.0606, 0.5189], ["Mg", 0.0418, 0.7132, 0.6707], ["O", 0.2391, 0.7848, 0.4758], ["Mg", 0.8377, 0.5192, 0.6691], ["O", 0.0749, 0.5487, 0.7851], ["Mg", 0.8674, 0.821, 0.5065], ["O", 0.7942, 0.8026, 0.5673], ["Mg", 0.0176, 0.117, 0.843], ["O", 0.3812, 0.3757, 0.4376], ["O", 0.394, 0.2264, 0.6954], ["O", 0.759, 0.7154, 0.4703], ["Mg", 0.566, 0.442, 0.6882], ["O", 0.9518, 0.973, 0.8088], ["O", 0.4524, 0.301, 0.9702], ["O", 0.7603, 0.1391, 0.7811], ["O", 0.8996, 0.3536, 0.6763], ["O", 0.056, 0.3867, 0.6052], ["O", 0.4971, 0.9351, 0.5599], ["O", 0.7917, 0.0217, 0.9532], ["O", 0.4296, 0.28, 0.8809], ["O", 0.6179, 0.1338, 0.9899], ["O", 0.9584, 0.6513, 0.5239], ["Mg", 0.124, 0.1444, 0.7458], ["O", 0.0263, 0.0856, 0.4609], ["Ga", 0.0435, 0.8616, 0.8376], ["O", 0.4041, 0.5108, 0.7088], ["O", 0.4427, 0.8822, 0.7935], ["O", 0.4094, 0.1817, 0.7946], ["Ga", 0.3246, 0.1723, 0.6466], ["Mg", 0.03, 0.647, 0.9078], ["O", 0.7073, 0.5216, 0.5366], ["Ga", 0.4019, 0.4103, 0.5916], ["O", 0.7833, 0.6318, 0.7832], ["O", 0.1919, 0.8009, 0.8206], ["Mg", 0.5902, 0.2118, 0.7712], ["Mg", 0.6702, 0.0177, 0.6882], ["O", 0.5588, 0.0481, 0.7367], ["O", 0.9517, 0.0784, 0.6146], ["Mg", 0.6639, 0.4851, 0.7836], ["Ga", 0.1925, 0.053, 0.9046], ["O", 0.3269, 0.9929, 0.6389], ["O", 0.6926, 0.3125, 0.9107], ["O", 0.6038, 0.9034, 0.6476], ["O", 0.4729, 0.5212, 0.9029], ["O", 0.277, 0.4538, 0.8416], ["Mg", 0.0702, 0.3472, 0.9177], ["O", 0.4878, 0.7893, 0.8778]]}, "structure_after_r2scan": {"lattice_angstrom": [[10.88, 0.0, 0.0], [0.0, 10.88, 0.0], [0.0, 0.0, 32.095]], "sites_fractional": [["Si", 0.9813, 0.9948, 0.4223], ["Si", 0.2631, 0.2811, 0.4235], ["Si", 0.0166, 0.5169, 0.4206], ["Si", 0.2175, 0.7297, 0.4282], ["Si", 0.5181, 0.0087, 0.427], ["Si", 0.7292, 0.2157, 0.4295], ["Si", 0.4878, 0.4767, 0.4193], ["Si", 0.7831, 0.7766, 0.4245], ["Si", 0.1252, 0.3787, 0.3785], ["Si", 0.3725, 0.1232, 0.3865], ["Si", 0.1236, 0.876, 0.3836], ["Si", 0.3717, 0.6292, 0.3852], ["Si", 0.6296, 0.363, 0.3826], ["Si", 0.8669, 0.1246, 0.3806], ["Si", 0.6278, 0.8744, 0.3835], ["Si", 0.8765, 0.6296, 0.3805], ["Si", 0.9977, 0.2486, 0.3391], ["Si", 0.2507, 0.0002, 0.3409], ["Si", 0.0023, 0.753, 0.3385], ["Si", 0.2537, 0.5053, 0.3386], ["Si", 0.4981, 0.2443, 0.34], ["Si", 0.7467, 0.9976, 0.3382], ["Si", 0.5, 0.7493, 0.3408], ["Si", 0.7494, 0.4977, 0.3402], ["Si", 0.125, 0.125, 0.2966], ["Si", 0.375, 0.375, 0.2966], ["Si", 0.125, 0.625, 0.2966], ["Si", 0.375, 0.875, 0.2966], ["Si", 0.625, 0.125, 0.2966], ["Si", 0.875, 0.375, 0.2966], ["Si", 0.625, 0.625, 0.2966], ["Si", 0.875, 0.875, 0.2966], ["Si", 0.0, 0.0, 0.2542], ["Si", 0.25, 0.25, 0.2542], ["Si", 0.0, 0.5, 0.2542], ["Si", 0.25, 0.75, 0.2542], ["Si", 0.5, 0.0, 0.2542], ["Si", 0.75, 0.25, 0.2542], ["Si", 0.5, 0.5, 0.2542], ["Si", 0.75, 0.75, 0.2542], ["Si", 0.125, 0.375, 0.2119], ["Si", 0.375, 0.125, 0.2119], ["Si", 0.125, 0.875, 0.2119], ["Si", 0.375, 0.625, 0.2119], ["Si", 0.625, 0.375, 0.2119], ["Si", 0.875, 0.125, 0.2119], ["Si", 0.625, 0.875, 0.2119], ["Si", 0.875, 0.625, 0.2119], ["Si", 0.0, 0.25, 0.1695], ["Si", 0.25, 0.0, 0.1695], ["Si", 0.0, 0.75, 0.1695], ["Si", 0.25, 0.5, 0.1695], ["Si", 0.5, 0.25, 0.1695], ["Si", 0.75, 0.0, 0.1695], ["Si", 0.5, 0.75, 0.1695], ["Si", 0.75, 0.5, 0.1695], ["Si", 0.125, 0.125, 0.1271], ["Si", 0.375, 0.375, 0.1271], ["Si", 0.125, 0.625, 0.1271], ["Si", 0.375, 0.875, 0.1271], ["Si", 0.625, 0.125, 0.1271], ["Si", 0.875, 0.375, 0.1271], ["Si", 0.625, 0.625, 0.1271], ["Si", 0.875, 0.875, 0.1271], ["Si", 0.0028, 0.9969, 0.0829], ["Si", 0.2463, 0.2516, 0.0847], ["Si", 0.9974, 0.5013, 0.084], ["Si", 0.2531, 0.7474, 0.0805], ["Si", 0.5036, 0.9977, 0.0868], ["Si", 0.7503, 0.2511, 0.087], ["Si", 0.4932, 0.5063, 0.083], ["Si", 0.7502, 0.752, 0.0837], ["Si", 0.1182, 0.3711, 0.0407], ["Si", 0.3755, 0.1216, 0.0472], ["Si", 0.1276, 0.8759, 0.0368], ["Si", 0.3778, 0.6239, 0.0318], ["Si", 0.6248, 0.3777, 0.0466], ["Si", 0.8725, 0.1269, 0.0443], ["Si", 0.6292, 0.8823, 0.0418], ["Si", 0.8734, 0.6286, 0.0404], ["Si", 0.9615, 0.2726, 0.0009], ["Si", 0.2806, 0.9911, 0.9996], ["Si", 0.0211, 0.7241, 0.9966], ["Si", 0.2177, 0.5028, 0.9941], ["Si", 0.5182, 0.23, 0.0089], ["Si", 0.7308, 0.0339, 0.9998], ["Si", 0.4924, 0.791, 0.9954], ["Si", 0.7562, 0.486, 0.0018], ["O", 0.7583, 0.0293, 0.5318], ["Mg", 0.1218, 0.2049, 0.5933], ["O", 0.1664, 0.3157, 0.732], ["O", 0.7779, 0.2626, 0.5823], ["Mg", 0.812, 0.2692, 0.815], ["Mg", 0.0797, 0.3639, 0.782], ["O", 0.1238, 0.2033, 0.8063], ["O", 0.2052, 0.6634, 0.8891], ["O", 0.8619, 0.1652, 0.8627], ["O", 0.2485, 0.0771, 0.9584], ["Mg", 0.1937, 0.9146, 0.5987], ["O", 0.5988, 0.0612, 0.8631], ["O", 0.9521, 0.4485, 0.4603], ["Mg", 0.9084, 0.3867, 0.5735], ["Mg", 0.7659, 0.0077, 0.8352], ["O", 0.2466, 0.9937, 0.7337], ["O", 0.4919, 0.1335, 0.6116], ["O", 0.4816, 0.9411, 0.47], ["O", 0.5699, 0.7438, 0.7264], ["Mg", 0.8687, 0.2067, 0.6379], ["O", 0.0529, 0.9675, 0.8871], ["Ga", 0.1397, 0.5244, 0.6118], ["O", 0.1807, 0.2161, 0.892], ["O", 0.6927, 0.5222, 0.957], ["Mg", 0.3347, 0.3504, 0.7264], ["Ga", 0.8137, 0.1867, 0.53], ["O", 0.1178, 0.6128, 0.9819], ["O", 0.4408, 0.437, 0.5357], ["O", 0.5509, 0.397, 0.6238], ["Mg", 0.3963, 0.0885, 0.7375], ["Mg", 0.5434, 0.74, 0.8225], ["Mg", 0.4428, 0.6398, 0.7487], ["O", 0.2623, 0.7939, 0.56], ["Mg", 0.5607, 0.4026, 0.9379], ["Mg", 0.6176, 0.7828, 0.5627], ["O", 0.7761, 0.8728, 0.8805], ["Mg", 0.2989, 0.5188, 0.8998], ["O", 0.691, 0.8431, 0.8076], ["O", 0.6353, 0.3314, 0.8242], ["Mg", 0.0491, 0.0352, 0.6674], ["O", 0.1126, 0.8687, 0.6582], ["Mg", 0.2818, 0.2561, 0.8367], ["O", 0.3785, 0.8865, 0.9833], ["Mg", 0.089, 0.3404, 0.6773], ["Mg", 0.6297, 0.2343, 0.6202], ["Mg", 0.3727, 0.1243, 0.5622], ["Mg", 0.0102, 0.2731, 0.4729], ["O", 0.5108, 0.5724, 0.8], ["Ga", 0.9281, 0.5496, 0.7618], ["O", 0.9726, 0.1047, 0.718], ["O", 0.1516, 0.5379, 0.6711], ["Mg", 0.8161, 0.2623, 0.7219], ["Mg", 0.6072, 0.9065, 0.902], ["O", 0.9819, 0.2297, 0.5328], ["Ga", 0.5521, 0.5513, 0.5142], ["O", 0.9682, 0.476, 0.9029], ["O", 0.884, 0.8866, 0.4413], ["O", 0.1601, 0.1793, 0.6552], ["O", 0.4634, 0.1737, 0.5155], ["O", 0.6451, 0.3541, 0.7368], ["O", 0.963, 0.7182, 0.8535], ["O", 0.5674, 0.5186, 0.4587], ["O", 0.008, 0.9042, 0.534], ["Ga", 0.5924, 0.2303, 0.8701], ["O", 0.5613, 0.6655, 0.6029], ["O", 0.2859, 0.7217, 0.729], ["O", 0.202, 0.0673, 0.5623], ["Mg", 0.2779, 0.8529, 0.7704], ["O", 0.8928, 0.3756, 0.7726], ["Mg", 0.8745, 0.0035, 0.7544], ["Mg", 0.121, 0.7588, 0.5242], ["Mg", 0.6627, 0.5241, 0.5976], ["O", 0.6828, 0.5774, 0.6776], ["O", 0.3033, 0.5339, 0.6017], ["Mg", 0.8808, 0.9611, 0.5763], ["Mg", 0.7527, 0.7037, 0.723], ["O", 0.8598, 0.3809, 0.991], ["O", 0.205, 0.2686, 0.4704], ["O", 0.2304, 0.4242, 0.9486], ["Ga", 0.9024, 0.6647, 0.577], ["O", 0.9831, 0.2234, 0.9532], ["Mg", 0.9012, 0.9036, 0.9213], ["Mg", 0.5768, 0.0402, 0.5132], ["O", 0.7677, 0.8904, 0.7244], ["O", 0.3073, 0.2695, 0.5966], ["O", 0.7231, 0.1724, 0.6688], ["Mg", 0.3854, 0.6893, 0.588], ["Mg", 0.563, 0.7222, 0.661], ["Ga", 0.6064, 0.8857, 0.7566], ["O", 0.1182, 0.6176, 0.437], ["Mg", 0.4429, 0.0233, 0.8303], ["Mg", 0.3247, 0.252, 0.9315], ["O", 0.8421, 0.5287, 0.6053], ["O", 0.3705, 0.7344, 0.6516], ["O", 0.6255, 0.1104, 0.4425], ["Mg", 0.4668, 0.4483, 0.8435], ["O", 0.7982, 0.2489, 0.4738], ["Mg", 0.1725, 0.6051, 0.8288], ["Mg", 0.384, 0.8346, 0.5113], ["O", 0.4944, 0.7024, 0.525], ["Mg", 0.3117, 0.8048, 0.8719], ["O", 0.3142, 0.9858, 0.8715], ["O", 0.0469, 0.668, 0.6079], ["Ga", 0.3012, 0.6117, 0.6826], ["Mg", 0.7916, 0.4787, 0.9031], ["Mg", 0.2779, 0.8712, 0.6838], ["Mg", 0.5794, 0.6558, 0.9104], ["Ga", 0.4918, 0.9655, 0.6158], ["Mg", 0.3808, 0.3137, 0.4973], ["Ga", 0.7941, 0.7322, 0.841], ["O", 0.9707, 0.7657, 0.9509], ["Mg", 0.8281, 0.5594, 0.491], ["O", 0.7123, 0.6118, 0.8703], ["O", 0.9221, 0.6277, 0.7079], ["O", 0.5762, 0.7831, 0.9539], ["Mg", 0.8244, 0.1836, 0.9221], ["Mg", 0.0835, 0.0582, 0.5179], ["Mg", 0.0482, 0.7051, 0.6706], ["O", 0.2406, 0.7849, 0.4743], ["Mg", 0.8463, 0.5113, 0.6669], ["O", 0.0777, 0.542, 0.7847], ["Mg", 0.8655, 0.8264, 0.5068], ["O", 0.799, 0.7978, 0.5685], ["Mg", 0.0197, 0.1103, 0.843], ["O", 0.3819, 0.3748, 0.4368], ["O", 0.4028, 0.2195, 0.695], ["O", 0.7587, 0.7185, 0.4704], ["Mg", 0.5735, 0.4344, 0.687], ["O", 0.9562, 0.9665, 0.8084], ["O", 0.4537, 0.2969, 0.9696], ["O", 0.7637, 0.1301, 0.7806], ["O", 0.9089, 0.3469, 0.6758], ["O", 0.063, 0.3782, 0.6033], ["O", 0.5003, 0.93, 0.5589], ["O", 0.7914, 0.0176, 0.953], ["O", 0.4309, 0.2731, 0.8797], ["O", 0.6186, 0.1315, 0.9893], ["O", 0.9609, 0.6519, 0.5227], ["Mg", 0.1304, 0.1372, 0.7466], ["O", 0.0295, 0.0827, 0.4598], ["Ga", 0.0474, 0.8553, 0.8376], ["O", 0.4111, 0.5024, 0.7082], ["O", 0.4476, 0.8738, 0.7921], ["O", 0.414, 0.1758, 0.7928], ["Ga", 0.3327, 0.1656, 0.6464], ["Mg", 0.0327, 0.6425, 0.9076], ["O", 0.7078, 0.521, 0.5351], ["Ga", 0.4074, 0.4038, 0.591], ["O", 0.786, 0.6205, 0.7817], ["O", 0.1955, 0.7951, 0.8198], ["Mg", 0.5955, 0.2035, 0.7694], ["Mg", 0.6773, 0.0094, 0.687], ["O", 0.5643, 0.0381, 0.7353], ["O", 0.9624, 0.0737, 0.6143], ["Mg", 0.6643, 0.4777, 0.7833], ["Ga", 0.1955, 0.0484, 0.9041], ["O", 0.3317, 0.9858, 0.6382], ["O", 0.6934, 0.3075, 0.9102], ["O", 0.609, 0.8955, 0.6466], ["O", 0.4747, 0.5157, 0.9023], ["O", 0.2783, 0.4482, 0.8412], ["Mg", 0.0725, 0.3431, 0.9182], ["O", 0.4905, 0.7849, 0.8768]]}, "definitions": "The barrier for holes is the channel's valence edge less the insulator's, and that for electrons is the insulator's conduction edge less the channel's. By our own rule, the glass's valence edge passes over one filled level for every 20 anions, which in oxides usually puts it 0.2 to 0.7 eV under the highest, and with nitrogen can put it further. Its conduction edge passes over up to as many empty levels that are spread over fewer than ten atoms.", "run_times": ["r²SCAN and HSE06 on the channel's crystal in our DFT code (8 atoms): 26 s on 16 vCPUs (Intel Xeon).", "melt, quench and vibrations of the glass with PET-MAD, 6 runs (126 atoms): 2,726 to 3,379 s each on 4 vCPUs (AMD EPYC).", "r²SCAN relaxation of the glass in our DFT code, 6 runs (126 atoms): 96 to 227 s each on 16 vCPUs (AMD EPYC).", "levels of the glass in our DFT code, once with HSE06 and twice with dielectric-dependent PBE0, 6 runs (126 atoms): 321 to 551 s each on 16 vCPUs (AMD EPYC).", "melt and quench of the insulator on the channel with PET-MAD, 10 runs (251 atoms): 647 to 2,565 s each on 16 vCPUs (AMD EPYC, Intel Xeon).", "r²SCAN relaxation of the stack in our DFT code, 10 runs (251 atoms): 92 to 632 s each on 16 vCPUs (AMD EPYC, Intel Xeon)."]}